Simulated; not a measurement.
{"formula": "Ni3Cu", "space_group": "Pm-3m", "property": "surface energy and work function", "of": {"face": "(1 1 1)", "termination": "Ni3Cu, with Ni3Cu at 2.02 Å beneath it as cut"}, "method": {"name": "r²SCAN on a slab", "program": "dft", "known_error": "In our r²SCAN tests on four faces of Fe and Ni, work functions were 0.25 to 1.0 eV too low, and Fe's mean surface energy matched measurement; other magnets' are untested."}, "notes": ["The slab was started in the crystal's magnetic order, and no other was tried at the face.", "The surface stress is rough: in our test on one face of a metal, it went from 0.8 to 1.9 N/m with the mesh and the thickness.", "The moments are sizes, for each element's outermost atoms, however deep those lie. Each is within a sphere whose radius is about 0.4 of its atom's shortest bond, so a change in that bond at the face changes the value by that alone.", "The cut breaks 28.3 Ni–Cu (2.47 Å) and 28.3 Ni–Ni (2.47 Å) bonds per nm², for the two new faces together.", "The slab is bare and stoichiometric. A learned potential (PET-OMat) chose its cut and starting positions, from which r²SCAN relaxed it. A reconstruction may have been missed, and no other thickness was tried.", "The remaining notes are on the crystal's structure and ground state.", "r²SCAN can give a metal moments that are too large, or that the real one lacks, and can choose the wrong order."], "caution": "The crystal's structure or ground state is in some doubt; see the notes after the results.", "structure": {"cell": {"a": 3.497}, "sites": [["Ni", "3c", 0, 0.5, 0.5], ["Cu", "1a", 0, 0, 0]], "relaxed_in": "r²SCAN", "starting_structure": "an ordered model of a disordered alloy, made by putting other elements into a structure from the Materials Project or the Crystallography Open Database and relaxing it with the learned potential PET-OMat", "slab": {"atoms": 24, "thickness_A": 12.1, "surface_cell": {"a": 4.95, "b": 4.95, "gamma": 60.0}}}, "values": {"surface_energy_J_per_m2": 1.98, "work_function_eV": 4.95, "tensile_surface_stress_averaged_over_directions_N_per_m": 2.3, "outer_atoms_move_out_from_slab_middle_A": {"Ni": -0.04, "Cu": 0.05}, "moment_within_spheres_of_topmost_atoms_μB": {"Ni": 0.74}, "their_moment_within_spheres_in_the_crystal_μB": {"Ni": 0.62}}, "ground_state": {"method": "r²SCAN", "program": "dft", "energy_above_hull_meV_per_atom": 54, "magnetic_order": "ferromagnetic"}, "notes_on_the_results": {"notes": ["The remaining notes are on the crystal's structure and ground state.", "Another structure of this formula, one from Alexandria in space group R-3m, lies 28 meV per atom below the crystal."]}, "run_times": {"this_property": ["The learned potential PET-OMat, first guess at the structure, which DFT may not use (4 atoms): 9 s on 4 vCPUs (AMD EPYC).", "The learned potential PET-OMat, screening and relaxations of candidate slabs, 3 runs (at most 96 atoms): from 22 s (1 face) to 70 s (8 faces) on 16 vCPUs (AMD EPYC), summing to 2.0 min.", "r²SCAN relaxation in a fixed cell, 4 runs (spin-polarised, cell with vacuum): from 19 s (12 atoms, 121 k-points, 4 steps) to 3.2 min (40 atoms, 48 k-points, 5 steps) on 16 vCPUs (AMD EPYC), summing to 5.0 min.", "r²SCAN single point, 5 runs (spin-polarised): from 25 s (24 atoms, 121 k-points, cell with vacuum) to 2.1 min (40 atoms, 88 k-points, cell with vacuum) on 16 vCPUs (AMD EPYC), summing to 5.3 min.", "r²SCAN single point, 3 runs (4 atoms, spin-polarised): from 17 s (3,993 k-points) to 49 s (4,752 k-points) on 4 vCPUs (AMD EPYC), summing to 85 s.", "Together these used 3.4 vCPU-hours.", "These runs were for 4 cuts of its faces together."]}}